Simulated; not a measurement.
{"formula": "Cs3Y2Br9", "space_group": "R-3c", "property": "lattice thermal conductivity", "of": {"temperature_K": 600}, "method": {"name": "the phonons' Boltzmann equation with three-phonon, four-phonon and isotope scattering, and wave-like tunnelling between branches, on forces from r²SCAN+rVV10", "program": "The DFT code, phono3py 4.13 and FourPhonon 1.3, with our own scripts for the force constants", "known_error": "In our tests near 300 K, some in PBEsol, crystals that were too anharmonic for this method or had imaginary modes came out at 0.3 to 4 times the measured value."}, "notes": ["An element's sites are numbered in the order in which the structure lists them.", "Wavevectors q are in the reciprocal axes of the conventional cell.", "The remaining notes are on the crystal's structure and ground state.", "The gap of a halide in r²SCAN+rVV10 is typically 25 to 35% too narrow, by our tests."], "caution": "Some of these results are doubtful; see the notes after them.", "values": {"conductivity_W_per_m_K": null}, "structure": {"cell": {"a": 13.521, "c": 19.125}, "sites": [["Cs", "18e", 0.3379, 0, 0.25], ["Y", "12c", 0, 0, 0.149], ["Br", "18e", 0.8408, 0, 0.25], ["Br", "36f", 0.0064, 0.1805, 0.4157]], "relaxed_in": "r²SCAN+rVV10", "starting_structure": "a measured one from the Crystallography Open Database"}, "ground_state": {"method": "r²SCAN+rVV10", "program": "dft", "energy_above_hull_meV_per_atom": 0, "magnetic_order": "none"}, "notes_on_the_results": {"notes": ["The conductivity isn't settled, since in displacements as large as thermal motion's at 600 K the cubic forces are 34.0% of the harmonic ones, and we trust force constants of the lattice at rest only up to 30%. The fitted force constants give no imaginary phonon.", "Its phonons' widths are on average 17.1% of their frequencies, counting none as over 100%, where we trust this perturbation theory only up to 8%. Without four-phonon scattering, whose calculated rates are unsure once they are so high, the mean width would be 7.2%. The solution itself came to 0.21 W/(m K), as a mean over directions. That and the figures below may be far off, and count as no values. In our tests, crystals that were too anharmonic mostly came out at 0.4 to 0.9 times their measured conductivities, but CuI at 4 times. The force constants were fitted to the forces in 50 randomly displaced supercells, with Born charges found by perturbation theory with r²SCAN.", "By direction, the solution came to 0.19 W/(m K) in the plane of a and b, and 0.23 along c.", "The heat capacity is 1.14 MJ/(m³ K). In displacements as large as classical thermal motion's, the cubic forces are 34% of the harmonic ones. The strongest bonds set that figure, which says little of a loosely held atom. Over all the modes, most of which carry little heat, the phonons' widths are on average 17.1% of their frequencies, and would be 7.2% without four-phonon scattering. Four-phonon collisions make 32% of the scattering of those that carry the heat.", "Half of the heat is carried by phonons below 22 cm⁻¹, and nine tenths below 196, in a spectrum that reaches 245 and whose widest gap runs from 167 to 186. Half is carried by free paths of over 2.3 nm, in modes that hold 1.0% of the heat capacity. Half is carried by phonons that are faster than 1.3 km/s, and half by those that live longer than 1.6 ps. These medians follow whichever modes still carry the heat, so more scattering can raise them.", "By frequency, in steps of 25 cm⁻¹ from zero, the shares of the heat are 55, 24, 6, 1, 1, 1, 1, 3, 3 and 6%. By branch, counted from the lowest at each wavevector, the first 6 carry 17, 22, 25, 6, 2 and 1%, and the other 78 together 27%.", "These are the 8 modes with the largest shares of the heat on this mesh of 225 wavevectors, each with its number of equivalent wavevectors, its frequency, speed and lifetime, and their joint share: branch 3 at q = (1/5, 0, 0), ×6, 15 cm⁻¹, 2.6 km/s, 5.3 ps, 8.1%; branch 2 at q = (1/5, 0, 0), ×6, 9 cm⁻¹, 1.5 km/s, 8.8 ps, 4.6%; branch 3 at q = (0, 1/5, 1/3), ×6, 19 cm⁻¹, 2.2 km/s, 3.0 ps, 3.1%; branch 3 at q = (1/5, 0, 1/3), ×6, 19 cm⁻¹, 2.2 km/s, 2.5 ps, 2.6%; branch 3 at q = (0, 0, 1/3), ×2, 15 cm⁻¹, 2.4 km/s, 4.3 ps, 2.2%; branch 3 at q = (1/5, 1/5, 0), ×6, 26 cm⁻¹, 2.4 km/s, 2.1 ps, 2.2%; branch 1 at q = (1/5, 0, 0), ×6, 6 cm⁻¹, 1.1 km/s, 7.7 ps, 2.2%; branch 3 at q = (1/5, 1/5, 1/3), ×12, 27 cm⁻¹, 2.1 km/s, 1.3 ps, 2.0%. The modes nearest Γ also stand for the longer waves that the mesh misses, so their shares, and those of the lowest frequencies, depend on the mesh. The four-phonon rates are sampled at random, so the lifetime and share of a mode that is scattered mostly that way can be far off.", "It would be 27% higher without four-phonon scattering, the same with one isotope of each element, and the same by relaxation times. Tunnelling between modes gives 61% of it, or 0.12 W/(m K), which is left out of the shares of the heat above. Our own correction for the longest sound waves, which phono3py's mesh samples poorly, gives 5% of the conductivity. In grains of 100 nm, whose walls scatter every phonon, it is 0.20 W/(m K), or 95% as much. That includes 0.12 W/(m K) of tunnelling, which was calculated again with the walls' scattering added to the modes' widths. Of the heat in those grains, tunnelling aside, half is carried below 23 cm⁻¹ and nine tenths below 197, and the lowest three branches carry 63%. With tunnelling, the conductivity within such a grain is 0.19 W/(m K) along a, 0.19 along b and 0.23 along c. Tunnelling isn't calculated again for the mean values without four-phonon scattering and with one isotope of each element, but is held at 0.12 W/(m K).", "By the fitted force constants, the lowest optical mode at Γ is 22 cm⁻¹, moving the atoms mostly perpendicular to c, with 98% of its kinetic energy on Br (64% on Br2 and 34% on Br1); and the lowest mode of the waves that double the cell, at q = (0, 1/2, 1), is 21 cm⁻¹, moving the atoms mostly along c, with 71% of its kinetic energy on Br (46% on Br2 and 25% on Br1), 19% on Y and 10% on Cs. Under 40 cm⁻¹ the fit can be off by tens of cm⁻¹, and can hide a weak instability. A mode can be low because its atoms are heavy, so these shares needn't show which atom is held most loosely.", "At 600 K its phonons are strongly damped. Heat then also shifts their frequencies, which is left out, and can change the value by a third or more.", "A separate calculation of its harmonic spectrum, by frozen waves, found no imaginary mode at its own wavevectors."]}, "run_times": {"this_property": ["Drawing of randomly displaced supercells: 2 s on 4 vCPUs (AMD EPYC).", "r²SCAN+rVV10 single point, 54 runs: from 10 s (84 atoms, 1 k-point) to 57 s (140 atoms, 4 k-points) on 16 vCPUs (AMD EPYC), summing to 20 min.", "r²SCAN DFPT permittivity and Born charges with their ground state (28 atoms, 3×3×3 k-mesh, further k-points of its own for the field's response): 33 s on 16 vCPUs (AMD EPYC).", "phono3py and FourPhonon, phonon Boltzmann transport with three-phonon scattering and randomly sampled four-phonon processes, after a fit of force constants to given forces (28 atoms, 225 three-phonon q-points): 4.0 min on 16 vCPUs (AMD EPYC).", "Together these used 6.6 vCPU-hours."]}}